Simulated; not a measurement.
{"formula": "Cr4OF11", "space_group": "P1", "property": "magnetic ground state among collinear orders", "method": {"name": "r²SCAN+U (U = 1 eV on Cr)", "program": "dft", "known_error": "On oxides and halides with a U in our tests, it told rightly whether a magnet has a net moment or is an antiferromagnet in 158 of 184, missed measured ordered moments by 0.3 μB on average, and gave an order to 10 of 11 that really have none. Its competing phases and elements may have used any of our builds. Put on one zero, their energies agreed within 0.13 meV per atom in nine of ten, but about one magnetic run in fifty ended in another state."}, "notes": ["The moments are spins alone, and a site's is that within a sphere whose radius is about 0.4 of its atom's shortest bond.", "A label such as Cr1 counts that element's sites, in the structure's order.", "In our tests on five chlorides and bromides, the gap in r²SCAN with a U was up to 1.5 eV too narrow. We have tested no fluoride, whose gap may be several eV too narrow."], "caution": "Some of these results are doubtful; see the notes after them.", "values": {"magnetic_order": "ferromagnetic", "kind_of_order_is_decided_in_this_method": false, "net_moment_μB_per_formula_unit": 11.0, "magnetisation_T": 0.7, "site_moments_μB": {"Cr1": 2.13, "Cr2": 2.41, "Cr3": 2.41, "Cr4": 2.14, "O": -0.4}, "list_of_orders": [{"order": "spins opposed in none of the Cr1–Cr4 pairs at 3.37 Å, none of the Cr2–Cr3 pairs at 3.55 Å, none of the Cr3–Cr4 pairs at 3.58 Å, all of the Cr1–Cr4 pairs at 3.59 Å and all of the Cr1–Cr2 pairs at 3.61 Å", "energy_meV_per_magnetic_atom": -3.8}, {"order": "spins opposed in none of the Cr1–Cr4 pairs at 3.37 Å, none of the Cr2–Cr3 pairs at 3.55 Å, all of the Cr3–Cr4 pairs at 3.58 Å, all of the Cr1–Cr4 pairs at 3.59 Å and all of the Cr1–Cr2 pairs at 3.61 Å", "energy_meV_per_magnetic_atom": -3.7}, {"order": "spins opposed in none of the Cr1–Cr4 pairs at 3.37 Å, all of the Cr2–Cr3 pairs at 3.55 Å, all of the Cr3–Cr4 pairs at 3.58 Å, none of the Cr1–Cr4 pairs at 3.59 Å and none of the Cr1–Cr2 pairs at 3.61 Å", "energy_meV_per_magnetic_atom": -2.8}, {"order": "parallel spins", "energy_meV_per_magnetic_atom": 0}, {"order": "spins opposed in all of the Cr1–Cr4 pairs at 3.37 Å, all of the Cr2–Cr3 pairs at 3.55 Å, all of the Cr3–Cr4 pairs at 3.58 Å, all of the Cr1–Cr4 pairs at 3.59 Å and all of the Cr1–Cr2 pairs at 3.61 Å", "energy_meV_per_magnetic_atom": 156}]}, "structure": {"cell": {"a": 4.883, "b": 5.219, "c": 7.2, "alpha": 84.87, "beta": 90.08, "gamma": 89.17}, "sites": [["Cr", "1a", 0, 0, 0], ["Cr", "1a", 0.0088, 0.9868, 0.5024], ["Cr", "1a", 0.5084, 0.4866, 0.5024], ["Cr", "1a", 0.5254, 0.4747, 0.0004], ["O", "1a", 0.8239, 0.2988, 0.9364], ["F", "1a", 0.1407, 0.9884, 0.752], ["F", "1a", 0.1892, 0.3053, 0.437], ["F", "1a", 0.2029, 0.6772, 0.0607], ["F", "1a", 0.3241, 0.1704, 0.0697], ["F", "1a", 0.329, 0.8067, 0.4337], ["F", "1a", 0.3792, 0.4891, 0.7527], ["F", "1a", 0.6419, 0.4821, 0.2527], ["F", "1a", 0.6882, 0.1665, 0.5719], ["F", "1a", 0.698, 0.7987, 0.9368], ["F", "1a", 0.8278, 0.6684, 0.5668], ["F", "1a", 0.8755, 0.9841, 0.2521]], "relaxed_in": "r²SCAN+U (U = 1 eV on Cr)", "starting_structure": "a calculated one from the Alexandria database"}, "ground_state": {"method": "r²SCAN+U", "program": "dft", "energy_above_hull_meV_per_atom": 30}, "notes_on_the_results": {"notes": ["By their coarse meshes of k-points, the list's energies can be several meV off.", "The magnetic order is undecided, since the runs disagree on how the lowest states rank. One of them has a net moment of 5.0 μB per formula unit, and the values are for another. The pairs that F bridges at over 140° are Cr–F–Cr at 3.61 Å (140 to 143°) and 3.73 Å (145°).", "This is the lowest state found from 37 collinear starts. The list's distances and energies, per Cr, are from rougher runs with fewer k-points, on the structure relaxed from parallel spins. The differences below zero are too small for those runs to tell, and the lowest had no final run. The list leaves out further states, from −2.5 up.", "The electrons with a U may settle in several states, and this is the lowest that a search found in this cell."]}}